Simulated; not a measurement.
{"formula": "MgPd4Zn2Ge", "space_group": "P4/mmm", "property": "optical response and colour of a metal", "method": {"name": "r²SCAN", "program": "dft", "known_error": "In our tests on 21 metals, its reflectance near 633 nm missed the measured one by 4 percentage points in the median, but by 19 to 28 in copper, TiN and AuAl₂, and in an earlier test by 38 in VN."}, "notes": ["The spectrum is that of independent particles, without local fields or spin–orbit coupling. The free electrons' damping isn't calculated, but taken as 0.1 eV. The transitions between bands are smeared by 0.1 eV, and their lifetimes, which would smooth peaks and dips, are left out.", "A reflectance is a flat surface's at normal incidence, and the colour is that of its mirror reflection in daylight. They and ε are means over polarisations. The film is free-standing and has that mean ε, and the sunlight is AM1.5G. The sphere is far smaller than the wavelength, and a value for a range is a mean over photon energy.", "The lowest plasmon is taken as the first energy at which ε₁ rises through zero with an ε₂ under 2, or under 5 if that zero is sharp. The strongest peak of energy loss can lie far higher. Over 8 eV ε₁ often grazes zero, so the plasmon can be many eV wide, and another zero could have counted. Its energy hasn't been tested against measurement."], "structure": {"cell": {"a": 4.344, "c": 6.177}, "sites": [["Mg", "1a", 0, 0, 0], ["Pd", "4i", 0, 0.5, 0.2609], ["Zn", "1b", 0, 0, 0.5], ["Zn", "1c", 0.5, 0.5, 0], ["Ge", "1d", 0.5, 0.5, 0.5]], "relaxed_in": "r²SCAN", "starting_structure": "a calculated one from the Open Quantum Materials Database"}, "values": {"unscreened_plasma_energy_of_free_electrons_eV": 6.71, "least_unscreened_plasma_energy_over_polarisations_eV": 6.39, "polarisation_of_plasmon_and_onset": "none, as they are those of the mean ε", "lowest_plasmon_eV": 16.11, "interband_onset_eV": null, "reflectance_percent": {"450 nm": 44, "550 nm": 51, "633 nm": 67, "650 nm": 69}, "permittivity_at_633_nm": {"ε1": -8.1, "ε2": 7.4}, "interband_ε2": {"0.5 eV": 59, "0.75 eV": 40, "1 eV": 19, "1.25 eV": 11, "1.5 eV": 7.6, "2 eV": 6.8, "3 eV": 7.5, "5 eV": 7.2}, "plasmonic_quality_−ε1/ε2_at_633_nm": 1.1, "colour_CIELAB": {"L*": 78, "a*": 9, "b*": 10, "C*": 14}, "sunlight_absorbed_by_an_opaque_piece_percent": 29, "daylight_through_a_10_nm_film_percent": 48, "width_of_hyperbolic_range_eV": 0.0, "absorption_of_a_small_sphere_in_water_um2_per_um3": {"400 to 700 nm": 31, "700 to 1350 nm": 3.4}, "mean_interband_ε2_from_800_to_2500_nm": 24}, "ground_state": {"method": "r²SCAN", "program": "dft", "energy_above_hull_meV_per_atom": 54, "magnetic_order": "none"}, "notes_on_the_results": {"notes": ["The free electrons' plasma energy is 6.71 eV (6.9 across c and 6.4 along c). The mean ε₁ first rises through zero at 3.66 eV, but with an ε₂ of 6.1 that is too damped to count as a plasmon. The lowest zero that is sharp, or has little loss, is the plasmon at 16.11 eV.", "Up to 8 eV, the mean ε₂ of the transitions between bands has local peaks of 8.1 at 2.7 eV and 7.4 at 4.6 eV. It is already over 1 at 0.3 eV, the lowest energy that is looked at, so no onset is given. A clear window, in which it stays under 1 just above the plasmon, is looked for only where the plasmon lies under 5 eV.", "Between 0.5 and 5 eV, a small sphere of it in water absorbs with its most prominent peak at 3.64 eV, where its cross-section for each volume is 48 μm² per μm³ and ε is −0.49 + 6.1i for the polarisation that absorbs most. The sphere's plasmon needs ε₁ near −3.5 and a small ε₂.", "From 6.29 eV to 6.79 eV, ε₁ is negative for one polarisation and positive for another, and that is the widest of several such stretches. But to count as hyperbolic it has to be larger in size than ε₂ in both, and no such range is 0.05 eV wide. Within that stretch it comes nearest at 6.68 eV, where ε is 0.49 + 5.7i across c and −0.43 + 5.0i along c."]}, "run_times": {"this_property": ["r²SCAN single point with independent-particle optics (8 atoms, 490 k-points, 245-point k-mesh for the optics, 120 bands, k·p interpolation between the k-points): 73 s on 4 vCPUs (AMD EPYC)."]}}